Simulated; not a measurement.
{"formula": "Co4Si5", "space_group": "P2_1/m", "property": "optical response and colour of a metal", "method": {"name": "r²SCAN", "program": "dft", "known_error": "In our tests on 21 metals, its reflectance near 633 nm missed the measured one by 4 percentage points in the median, but by 19 to 28 in copper, TiN and AuAl₂, and in an earlier test by 38 in VN."}, "notes": ["The spectrum is that of independent particles, without local fields or spin–orbit coupling. The free electrons' damping isn't calculated, but taken as 0.1 eV. The transitions between bands are smeared by 0.1 eV, and their lifetimes, which would smooth peaks and dips, are left out.", "A reflectance is a flat surface's at normal incidence, and the colour is that of its mirror reflection in daylight. They and ε are means over polarisations. The film is free-standing and has that mean ε, and the sunlight is AM1.5G. The sphere is far smaller than the wavelength, and a value for a range is a mean over photon energy.", "The lowest plasmon is taken as the first energy at which ε₁ rises through zero with an ε₂ under 2, or under 5 if that zero is sharp. The strongest peak of energy loss can lie far higher. Over 8 eV ε₁ often grazes zero, so the plasmon can be many eV wide, and another zero could have counted. Its energy hasn't been tested against measurement.", "The remaining notes are on the crystal's structure and ground state.", "r²SCAN puts the magnetic metals Cr, Fe and Co too low in energy beside many of their compounds, so one that has been made can seem unstable, most of all where that element is among its competing phases."], "structure": {"cell": {"a": 5.535, "b": 3.377, "c": 11.606, "beta": 100.33}, "sites": [["Co", "2e", 0.105, 0.25, 0.2741], ["Co", "2e", 0.2063, 0.25, 0.0526], ["Co", "2e", 0.2774, 0.25, 0.7248], ["Co", "2e", 0.3028, 0.25, 0.4981], ["Si", "2e", 0.0152, 0.25, 0.8589], ["Si", "2e", 0.4711, 0.25, 0.2284], ["Si", "2e", 0.4841, 0.25, 0.9203], ["Si", "2e", 0.6463, 0.25, 0.6331], ["Si", "2e", 0.8898, 0.25, 0.4224]], "relaxed_in": "r²SCAN", "starting_structure": "a guess, made by putting other elements into another crystal's structure, and relaxing or resizing it with learned potentials"}, "values": {"unscreened_plasma_energy_of_free_electrons_eV": 3.02, "least_unscreened_plasma_energy_over_polarisations_eV": 1.56, "polarisation_of_plasmon_and_onset": "in the direction in which the crystal conducts best", "lowest_plasmon_eV": 21.18, "interband_onset_eV": null, "reflectance_percent": {"450 nm": 45, "550 nm": 46, "633 nm": 46, "650 nm": 46}, "permittivity_at_633_nm": {"ε1": 12, "ε2": 17}, "interband_ε2": {"0.5 eV": 14, "0.75 eV": 9.2, "1 eV": 11, "1.25 eV": 12, "1.5 eV": 17, "2 eV": 17, "3 eV": 15, "5 eV": 15}, "colour_CIELAB": {"L*": 73, "a*": 0, "b*": 1, "C*": 1}, "sunlight_absorbed_by_an_opaque_piece_percent": 54, "daylight_through_a_10_nm_film_percent": 25, "width_of_hyperbolic_range_eV": 0.12, "absorption_of_a_small_sphere_in_water_um2_per_um3": {"400 to 700 nm": 10, "700 to 1350 nm": 4.0}, "mean_interband_ε2_from_800_to_2500_nm": 12}, "ground_state": {"method": "r²SCAN", "program": "dft", "energy_above_hull_meV_per_atom": 90, "magnetic_order": "none"}, "notes_on_the_results": {"notes": ["The free electrons' plasma energy is 3.02 eV (4.4 along b, 2.4 at 3° from a and 1.6 nearly perpendicular to the ab plane). The plasmon is given for light polarised in the direction in which the crystal conducts best. That polarisation's ε₁ first rises through zero at 0.94 eV, but with an ε₂ of 12 that is too damped to count as a plasmon. The lowest zero that is sharp, or has little loss, is the plasmon at 21.18 eV.", "Up to 8 eV, the mean ε₂ of the transitions between bands has local peaks of 18 at 1.6 eV and 15 at 5.2 eV. For light polarised in the direction in which the crystal conducts best, the ε₂ of the transitions between bands is already over 1 at 0.3 eV, the lowest energy that is looked at, so no onset is given. A clear window, in which it stays under 1 just above the plasmon, is looked for only where the plasmon lies under 5 eV.", "At 633 nm, depending on the polarisation, the reflectance runs from 45 to 48%, a contrast of 3 points.", "The absorption of a small sphere of it in water has no strong, clear peak between 0.5 and 5 eV, but rises to 29 μm² per μm³ by 5 eV. The sphere's plasmon needs ε₁ near −3.5 and a small ε₂.", "From 0.62 eV to 0.74 eV the crystal is hyperbolic: ε₁ is negative for one polarisation and positive for another, and in both larger in size than ε₂. The loss matters least at 0.66 eV, where ε is −23 + 18i along b and 13 + 10i at 36° from c. Its lower end is set by the positive ε₁, and just beyond it ε is 11 + 12i at 39° from c. Its upper end is set by the negative ε₁, and just beyond it ε is −14 + 14i along b."]}, "run_times": {"this_property": ["r²SCAN single point with independent-particle optics (18 atoms, 288 k-points, 109 empty bands, k·p interpolation between the k-points): 38 min on 16 vCPUs (AMD EPYC)."]}}